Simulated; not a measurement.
{"formula": "CuAlTeS", "space_group": "Cc", "property": "point defect", "of": {"defect": "Ni on Cu's site"}, "method": {"name": "DD-RSH-CAM supercell at one k-point, with the atoms held where r²SCAN left them after a search in PBEsol, and corrected for its size", "program": "VASP 6.6.1, with our DFT code for the band gap and the permittivities, and pydefect 0.10.1 for the correction", "known_error": "Only four levels of V to Ni in semiconductors were checked, which were 0.5 eV from measured ones on average and up to 1.2."}, "notes": ["Charges from +3 to −1 were calculated, in a supercell of 48 atoms whose images lie 10.5 Å apart. There, at one mean-value k-point, away from Γ, VASP relaxed 23 defect structures with PBEsol, and then, with r²SCAN, the best at each charge that the defect held. A relaxation stops, often at its first step in the second functional, once it is predicted to gain under 4 meV more in the first or 8 meV in the second, and that gain is counted. One that runs out of steps may have up to 50 meV left. The size correction (after Kumagai and Oba) uses a static permittivity of 9.3 to 9.8 by axis.", "Where Ni has a partly filled d or f shell, its levels are less sure, since its structures and spins come from semilocal functionals, and a hybrid too can misplace such a shell.", "Only the nearest neighbours are listed, so longer bonds may be left out.", "The remaining notes are on the crystal's structure and ground state.", "r²SCAN puts Cu's and Ag's filled d levels too high, so such a compound's gap is typically 0.6 to 1.1 eV too narrow, and can close."], "structure": {"cell": {"a": 8.003, "b": 8.001, "c": 6.83, "beta": 124.73}, "sites": [["Cu", "4a", 0, 0.1511, 0], ["Al", "4a", 0.0449, 0.3941, 0.4986], ["Te", "4a", 0.148, 0.121, 0.7497], ["S", "4a", 0.15, 0.3788, 0.249]], "relaxed_in": "r²SCAN", "starting_structure": "a calculated one from the Open Quantum Materials Database"}, "values": {"host_band_gap_eV": 2.98, "stable_charges": [1, 0], "transition_levels": [{"charges": "+1/0", "above_valence_band_eV": 1.46, "below_conduction_band_eV": 1.52}]}, "ground_state": {"method": "r²SCAN", "program": "our DFT code", "energy_above_hull_meV_per_atom": 45, "magnetic_order": "none"}, "notes_on_the_results": {"notes": ["VASP then ran DD-RSH-CAM on four of the defect's structures and on the perfect cell, with the atoms held. Those are the states that were stable in r²SCAN or might become so, with any other spin that lay lowest in PBEsol but that neither of the two could hold, and the hybrid hasn't tested any other charge. The valence-band top is the perfect cell's highest level, moved by r²SCAN's step from its k-point to the true top, and the gap of 3.0 eV is DD-RSH-CAM's by our DFT code. These values leave out spin–orbit coupling, which narrows the ground state's gap by 0.02 eV. DD-RSH-CAM's share of exact exchange falls from 100% at short range to 13% at long range, which is the inverse of the crystal's electronic permittivity, and is half way between at 0.4 Å. In our tests DD-RSH-CAM gives Cu₂O its measured gap, but makes those of CuCl, CuBr and CuI 0.5 to 0.8 eV too wide.", "As the Fermi level rises through the gap, the defect's charge goes from +1 to 0. (+1/0) lies 1.46 eV above the valence-band top and 1.52 eV below the conduction-band bottom. No negative state was found to be stable in the gap.", "Counting from the valence-band top, the study from r²SCAN's energies, in HSE06's gap of 2.5 eV, has (+1/0) at 0.62 eV; (0/−1) at 1.72 eV. That puts (+1/0) 1.86 eV and (0/−1) 0.76 eV below HSE06's conduction-band bottom.", "At a charge of +1, with two unpaired electrons and 95% of the atoms' spin on one Ni, it has 2 S at 2.29 Å and 2 Te at 2.62 Å, where Cu had 2 S at 2.31 Å and 2 Te at 2.59 Å. At a charge of 0, with one unpaired electron and 99% of the atoms' spin on one Ni, it has 2 S at 2.27 Å and 2 Te at 2.60 Å, where Cu had 2 S at 2.31 Å and 2 Te at 2.59 Å.", "In DD-RSH-CAM some of the charge is in a band at a charge of +3, so that state is left out."]}, "run_times": {"this_property": ["Our DFT code, r²SCAN DFPT permittivity and Born charges with their ground state (8 atoms, 80 k-points, 288-point k-mesh for the density and further k-points of its own for the field's response): 57 s on 16 vCPUs (AMD EPYC).", "Our DFT code, RPA@r²SCAN dielectric matrix at one q-point with its ground state (8 atoms, 4 k-points, 750 empty bands, 150 eV screening cutoff): 12 s on 16 vCPUs (AMD EPYC).", "Our DFT code, DD-RSH-CAM single point (8 atoms, 60 k-points): 34 s on 16 vCPUs (AMD EPYC 9R45).", "Our DFT code, DD-RSH-CAM's screened stand-in single point with band energies (8 atoms, 60 k-points, bands at 2 k-points): 93 s on 16 vCPUs (Intel Xeon).", "Our DFT code, r²SCAN single point (8 atoms, 60 k-points): 6 s on 4 vCPUs (AMD EPYC 9R45).", "Our DFT code, HSE06 single point with band energies (8 atoms, 60 k-points, bands at 2 k-points): 96 s on 16 vCPUs (Intel Xeon).", "Our DFT code, r²SCAN single point with band energies (8 atoms, 5×5×5 k-mesh, bands at 4 k-points): 8 s on 4 vCPUs (AMD EPYC 9R45).", "Our DFT code, r²SCAN DFPT Γ-point phonons, permittivity and Born charges with their ground state (8 atoms, 80 k-points, 288-point k-mesh for the density and further k-points of its own for the field's response): 86 s on 16 vCPUs (AMD EPYC).", "pydefect, finite-size charge corrections, 28 runs: 2 to 3 s each on 4 vCPUs, summing to 62 s.", "Its runs, timed or not, include those on the perfect crystal, and the semilocal search for the defect's structures."]}}